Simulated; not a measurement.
{"formula": "K2NaCo(CN)6", "space_group": "P2_1/c", "property": "relaxed structure and formation energy", "method": {"name": "r²SCAN", "program": "dft", "known_error": "On compounds other than oxides and halides in our tests, it missed measured formation enthalpies by 0.06 eV per atom and volumes by 1.6% on average. Its competing phases and elements may have used one too. Put on one zero, their energies agreed within 0.13 meV per atom in nine of ten, but about one magnetic run in fifty ended in another state."}, "notes": ["A learned potential took the relaxation's first steps, and DFT finished it. No distortion of lower symmetry was looked for, except any that an order of spins or orbitals brings, so the crystal may be unstable against one.", "The hull is built from a list of measured and predicted phases of these elements, in the same method. Most of those were relaxed by a learned potential and then loosely by DFT, which in a few left the potential's cell as it was.", "In our tests the cohesive energies of 22 transition metals missed by 0.4 eV per atom on average, and a compound carries its elements' errors in proportion.", "A label such as C1 counts that element's sites, in the structure's order.", "Our list of phases has no other structure of this formula, so none was compared.", "The gap in r²SCAN is typically 20 to 30% too narrow, by our tests.", "r²SCAN puts the magnetic metals Cr, Fe and Co too low in energy beside many of their compounds, so this crystal's energy above the hull may be too high."], "values": {"formation_energy_eV_per_atom": -0.221, "energy_above_hull_meV_per_atom": 61, "cohesive_energy_eV_per_atom": 5.34, "band_gap_eV": 4.84, "gap_is_direct": true, "least_direct_gap_eV": 4.84, "density_g_per_cm3": 1.95, "volume_Å3_per_atom": 16.8, "magnetic_order": "none", "dimensions_of_bonding": 3, "is_polar": false, "nearest_neighbours_Å": {"C–N": 1.16, "Co–C": 1.87, "Na–N": 2.48, "K–N": 2.85}, "neighbours": {"K": "7 N at 2.85 to 3.51 Å and 5 C at 3.16 to 3.34 Å [3 more C at 3.56 to 3.67 Å]", "Na": "6 N (2 at 2.48 and 4 at 2.50 Å) [NaN₆ octahedron, angles 87 to 93°]", "Co": "6 C at 1.87 Å [CoC₆ octahedron]", "C1 and C2": "1 N at 1.16 Å and 1 Co at 1.87 Å (N–C–Co 178 to 179°)", "C3": "1 N at 1.16 Å, 1 Co at 1.87 Å (N–C–Co 179°) and 1 K at 3.16 Å", "N1": "1 C at 1.16 Å, 1 Na at 2.48 Å and 3 K (1 at 3.00, 1 at 3.34 and 1 at 3.51 Å)", "N2 and N3": "1 C at 1.16 Å, 1 Na at 2.50 Å and 2 K at 2.85 to 3.15 Å"}, "lowest_mixture_of_other_formulas": [{"formula": "KC2N3", "space_group": "P2_1/c", "share_of_atoms": 0.562, "formation_energy_eV_per_atom": -0.256, "structure_is_from": "the Materials Project"}, {"formula": "Na2CN2", "space_group": "C2/m", "share_of_atoms": 0.156, "formation_energy_eV_per_atom": -0.58, "structure_is_from": "the Materials Project"}, {"formula": "C", "share_of_atoms": 0.141}, {"formula": "K2CN2", "space_group": "C2/m", "share_of_atoms": 0.078, "formation_energy_eV_per_atom": -0.598, "structure_is_from": "the Materials Project"}, {"formula": "Co", "share_of_atoms": 0.062}], "energy_above_that_mixture_meV_per_atom": 61}, "measured": ["Measured at an unlisted temperature: a = 7.028 Å, b = 7.557 Å, c = 12.392 Å and β = 123.88° (Ilyukhin and Kotov, Acta Crystallographica E, 2005; COD 2205204). The relaxed volume is 1.6% smaller. In the measured cell, the relaxed fractional coordinates put every atom within 0.05 Å of its measured place.", "Measured: volume 17.07 Å³/atom (296 K, diffraction)."], "structure": {"cell": {"a": 6.997, "b": 7.516, "c": 12.257, "beta": 123.5}, "sites": [["K", "4e", 0.2159, 0.0819, 0.7454], ["Na", "2a", 0, 0, 0], ["Co", "2d", 0.5, 0, 0.5], ["C", "4e", 0.2429, 0.1314, 0.4616], ["C", "4e", 0.324, 0.7084, 0.9511], ["C", "4e", 0.4161, 0.0282, 0.3273], ["N", "4e", 0.0803, 0.2115, 0.4351], ["N", "4e", 0.2094, 0.6653, 0.4193], ["N", "4e", 0.3616, 0.0488, 0.2198]], "relaxed_in": "r²SCAN", "before_relaxation": {"source": "a measured one from the Crystallography Open Database", "space_group": "P2_1/c", "cell": {"a": 7.028, "b": 7.557, "c": 12.392, "beta": 123.88}, "sites": [["K", "4e", 0.2217, 0.079, 0.7478], ["Na", "2a", 0, 0, 0], ["Co", "2d", 0.5, 0, 0.5], ["C", "4e", 0.2402, 0.1314, 0.462], ["C", "4e", 0.3258, 0.7114, 0.9527], ["C", "4e", 0.4117, 0.0276, 0.3263], ["N", "4e", 0.0812, 0.2102, 0.437], ["N", "4e", 0.216, 0.6628, 0.4229], ["N", "4e", 0.357, 0.0477, 0.2208]]}}, "notes_on_the_results": {"notes": ["The formation energy is relative to bcc K, bcc Na, ferromagnetic fcc Co (lower in r²SCAN than its usual form), graphite and N₂ molecules.", "The relaxed crystal is itself among the listed phases, one from the Materials Project, and the Materials Project or the COD lists a sample in its space group.", "No moments survive from a start with parallel spins.", "The band gap is direct, at Γ. The conduction bands are as low at the zone-boundary point k = (0.5, 0.5, −0.5), to within 0.01 eV. Here k is in the reciprocal axes of the conventional cell."]}, "run_times": {"relaxation_and_ground_state": ["The learned potential PET-OMat, first guess at the structure, which DFT may not use (32 atoms): 12 s on 4 vCPUs (AMD EPYC).", "r²SCAN single point, 3 runs (32 atoms): from 12 s to 15 s (both of those: 24 k-points, spin-polarised) on 16 vCPUs (AMD EPYC), summing to 39 s.", "r²SCAN relaxation (32 atoms, 24 k-points, 5 steps): 16 s on 16 vCPUs (AMD EPYC).", "r²SCAN single point with band energies, 2 runs (32 atoms, 24 k-points): 8 s (bands at 10 k-points) and 18 s (bands at 53 k-points) on 16 vCPUs (AMD EPYC).", "Together these used 22 vCPU-minutes."]}}